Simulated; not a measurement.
{"formula": "CdIn2O4", "space_group": "Fd-3m", "property": "relaxed structure and ground state", "method": {"name": "optB86b-vdW", "program": "VASP 6.6.1", "in_general": "The crystal is relaxed with density functional theory in VASP, a plane-wave PAW code, using optB86b-vdW, a nonlocal van der Waals functional, with spin. DFT starts from a learned potential's guess (PET-MAD or PET-OMat) where that lies near the starting structure, and from the starting structure too where the guess goes far. A few collinear magnetic orders are tried wherever a moment survives, and the relaxation keeps the starting symmetry unless such an order lowers it. All this is at 0 K, for perfectly ordered crystals, without zero-point energy, spin–orbit coupling or a Hubbard U. VASP gives the energies, forces and stresses, and our own optimiser moves the atoms and the cell, with the stress corrected for the finite cutoff.", "caveats": ["It is calculated as a normal spinel, with all the Cd on the tetrahedral sites. Real samples can be partly inverted."]}, "values": {"volume_Å3_per_atom": 14.09, "density_g_per_cm3": 6.84, "formation_energy_eV_per_atom": -1.585, "band_gap_eV": 0.98, "least_direct_gap_eV": 1.04, "magnetic_order": "none"}, "structure": {"origin_choice": 2, "cell": {"a": 9.241}, "sites": [["Cd", "8a", 0.125, 0.125, 0.125], ["In", "16d", 0.5, 0.5, 0.5], ["O", "32e", 0.2628, 0.2628, 0.2628]], "relaxed_in": "optB86b-vdW", "starting_structure": "a measured one from the Crystallography Open Database", "before_relaxation": {"space_group": "Fd-3m", "origin_choice": 2, "cell": {"a": 9.166}, "sites": [["Cd", "8a", 0.125, 0.125, 0.125], ["In", "16d", 0.5, 0.5, 0.5], ["O", "32e", 0.26, 0.26, 0.26]]}}, "measured": ["Measured at an unlisted temperature: a = 9.166 Å (Zeitschrift für Kristallographie 140, 410, 1974; COD 8104161). The relaxed volume is 2.5% larger. In the measured cell, the relaxed fractional coordinates put every atom within 0.05 Å of its measured place."], "notes_on_the_results": {"notes": ["Relaxed CdIn₂O₄: space group Fd-3m, 14 atoms in the primitive cell, 14.09 Å³ per atom, 6.84 g/cm³", "Neighbours: Cd has 4 O at 2.21 Å [CdO₄ tetrahedron]. In has 6 O at 2.20 Å [InO₆ octahedron, angles 84 to 96°]. O has 3 In at 2.20 Å and 1 Cd at 2.21 Å. The shortest In–In distance is 3.27 Å and Cd–In 3.83 Å.", "Formation energy: −1.585 eV per atom, from hcp Cd (space group P6_3/mmc), tetragonal In (space group I4/mmm) and O₂ molecules.", "Magnetism: no moments survive from a start with parallel spins.", "Band gap (optB86b-vdW): 0.98 eV, indirect, from L to Γ. The least direct gap is 1.04 eV, at Γ."]}, "run_times": {"this_calculation": ["VASP, optB86b-vdW single point, 3 runs (14 atoms): from 44 s (3×3×3 k-mesh, spin-polarised, light settings) to 79 s (128 k-points) on 16 vCPUs, summing to 3.0 min.", "The learned potential PET-OMat, finite-difference Hessian to precondition DFT's relaxation (14 atoms): 12 s on 4 vCPUs (AMD EPYC).", "VASP, optB86b-vdW relaxation (14 atoms, 4×4×4 k-mesh, 3 steps): 2.4 min on 16 vCPUs (AMD EPYC).", "VASP, optB86b-vdW single point with band energies (14 atoms, 5×5×5 k-mesh, bands at 46 k-points): 2.3 min on 16 vCPUs (AMD EPYC).", "Together these used 2.0 vCPU-hours."]}}